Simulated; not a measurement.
{"formula": "LaSbS", "space_group": "P4/nmm", "property": "electric field gradients and quadrupole couplings", "method": {"name": "r²SCAN+rVV10", "program": "dft", "known_error": "In our tests on 74 crystals, 83 quadrupole couplings of various elements lay typically 10% from the measured ones, and within 25% four times in five, though small ones can be far off."}, "notes": ["The gradients are for atoms at rest. Vzz is the tensor's principal value of largest size. A coupling is the size of eQVzz/h, for the isotope's tabulated quadrupole moment Q (Stone, IAEA, INDC(NDS)-0833, 2021).", "Spin–orbit coupling is left out, which can move the gradients at and beside Sb. In our tests it moved some heavy elements' by next to nothing, and Bi's in Bi₂Se₃ by over half."], "caution": "Some of these results are doubtful; see the notes after them.", "structure": {"origin_choice": 2, "cell": {"a": 4.179, "c": 9.033}, "sites": [["La", "2c", 0.25, 0.25, 0.3067], ["Sb", "2a", 0.75, 0.25, 0], ["S", "2c", 0.25, 0.25, 0.6287]], "relaxed_in": "r²SCAN+rVV10", "starting_structure": "a calculated one from the Open Quantum Materials Database"}, "values": {"sites": {"La": {"Vzz_1e21_V_per_m2": -1.03, "asymmetry": 0.0, "isotope": "139La", "quadrupole_coupling_size_MHz": 5.11, "highest_NQR_line_MHz": 1.09}, "Sb": {"Vzz_1e21_V_per_m2": -41.9, "asymmetry": 0.0, "Vzz_axis": "along c", "isotope": "121Sb", "quadrupole_coupling_size_MHz": 550, "highest_NQR_line_MHz": 165}, "S": {"Vzz_1e21_V_per_m2": -2.76, "asymmetry": 0.0, "isotope": "33S", "quadrupole_coupling_size_MHz": 4.64, "highest_NQR_line_MHz": 2.32}}}, "ground_state": {"method": "r²SCAN+rVV10", "program": "dft", "energy_above_hull_meV_per_atom": 0, "magnetic_order": "none"}, "notes_on_the_results": {"notes": ["By Löwdin's projections, Sb's p orbital along the axis of Vzz holds 1.42 electrons, and the two across it 0.99 each on average. These counts move charge from anions to cations, so they compare only between sites with like neighbours, and to about 0.03 electron. In our tests such counts followed large changes of a gradient, but not always those of about 10%.", "At La and S, a coarser mesh of k-points may change the gradient by up to a quarter, or by 0.04 × 10²¹ V/m² where it is small."]}, "run_times": {"this_property": ["r²SCAN+rVV10 single point with electric field gradients (6 atoms, 2,400 k-points): 10 s on 16 vCPUs (AMD EPYC).", "r²SCAN+rVV10 single point with electric field gradients (6 atoms, 1,210 k-points): 17 s on 4 vCPUs (AMD EPYC).", "r²SCAN+rVV10 single point (6 atoms, 576 k-points): 18 s on 4 vCPUs (AMD EPYC).", "Together these used 5.0 vCPU-minutes."]}}